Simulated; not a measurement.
{"material": "amorphous Hf₃₈Ba₃₇Zr₂₅ oxide", "nominal_atomic_percent": {"Ba": 14.07, "Hf": 14.45, "O": 61.98, "Zr": 9.51}, "how_its_cells_were_made": "The learned potential PET-MAD-S 1.6 cooled 6 melts of about 100 atoms (starting temperature 4400 to 4500 K) at 98 to 99 K/ps, with its pressure corrected to DFT's, to 45% of their starting temperature, and then to 300 K in a few ps. VASP, in r²SCAN+rVV10 without spin, then relaxed each glass's atoms and volume at 0 K. Springs kept the hot anions from pairing. So fast a quench leaves more disorder than a real glass has, and the composition may really crystallise or unmix.", "cell": "Number 6 of 6. One cell's values scatter about the glass's.", "atoms_in_the_cell": {"Ba": 14, "Hf": 14, "O": 62, "Zr": 10}, "structure": {"method": "A learned potential's quench, last relaxed in r²SCAN+rVV10 by our DFT code.", "cubic_cell_side_angstrom": 11.686, "positions_angstrom": {"Ba": [[7.76, 8.37, 1.74], [8.8, 4.0, 2.75], [4.26, 10.76, 5.3], [10.78, 9.85, 0.39], [3.38, 0.23, 11.61], [2.38, 3.96, 10.91], [5.36, 2.77, 4.11], [10.67, 8.08, 8.7], [8.44, 6.02, 6.52], [1.22, 11.6, 8.66], [9.89, 3.36, 9.55], [1.39, 0.22, 3.54], [4.93, 6.97, 5.06], [6.68, 9.72, 8.78]], "Hf": [[8.54, 1.14, 0.68], [6.13, 11.54, 2.06], [7.62, 9.52, 5.3], [0.03, 1.74, 0.55], [7.71, 1.61, 6.72], [10.65, 2.33, 5.92], [10.94, 5.91, 0.84], [2.38, 6.17, 7.72], [4.95, 6.36, 10.1], [4.78, 1.11, 8.28], [0.13, 5.25, 5.63], [1.38, 8.5, 5.65], [10.22, 7.99, 3.97], [4.42, 8.18, 0.77]], "O": [[4.57, 11.22, 9.35], [6.69, 2.22, 8.71], [2.7, 2.45, 4.48], [3.16, 0.76, 7.12], [9.15, 5.88, 9.08], [9.57, 9.98, 3.92], [1.47, 2.61, 1.8], [1.81, 5.89, 4.44], [3.97, 5.31, 8.71], [9.5, 1.73, 7.51], [0.16, 3.49, 4.5], [7.37, 1.46, 2.65], [6.8, 10.66, 3.74], [11.21, 3.94, 0.21], [10.23, 7.52, 2.03], [2.98, 7.82, 6.85], [8.08, 2.93, 11.52], [8.94, 5.73, 0.51], [0.62, 1.83, 6.93], [2.38, 8.42, 1.07], [2.94, 8.62, 4.28], [3.67, 6.04, 0.05], [10.1, 0.89, 11.19], [4.41, 0.44, 2.74], [10.95, 8.58, 5.83], [4.33, 3.04, 7.03], [6.47, 4.97, 3.01], [6.05, 6.86, 0.35], [5.08, 3.54, 0.63], [6.28, 4.72, 9.95], [1.0, 5.64, 1.98], [6.48, 7.36, 9.39], [1.04, 9.46, 10.14], [8.76, 8.36, 10.74], [1.58, 6.39, 9.46], [6.03, 0.44, 6.8], [5.91, 9.1, 6.11], [8.69, 9.16, 6.94], [10.82, 0.52, 4.83], [1.81, 4.45, 6.85], [5.42, 9.82, 1.11], [4.3, 2.28, 9.93], [10.33, 6.04, 4.55], [3.95, 8.23, 10.45], [10.5, 4.23, 6.73], [0.73, 11.66, 1.17], [3.68, 4.47, 2.89], [10.73, 10.63, 8.06], [1.21, 1.72, 10.66], [6.4, 0.84, 0.16], [8.1, 7.79, 4.36], [9.97, 1.56, 2.13], [7.02, 3.45, 6.37], [0.59, 6.81, 6.86], [1.15, 10.39, 5.99], [4.27, 7.13, 2.48], [8.79, 2.18, 4.89], [11.64, 7.22, 11.32], [8.37, 10.97, 1.51], [6.0, 5.8, 6.94], [8.44, 11.47, 5.72], [0.56, 8.34, 3.64]], "Zr": [[8.95, 0.35, 3.69], [2.12, 7.29, 2.89], [8.04, 6.55, 10.53], [10.42, 10.52, 6.21], [5.75, 4.16, 7.88], [1.85, 7.88, 10.79], [1.78, 3.96, 3.17], [6.16, 2.71, 10.87], [2.41, 2.54, 6.42], [5.08, 5.25, 1.66]]}}, "density": {"method": "The volume that VASP's r²SCAN+rVV10 gave after the learned potential's quench.", "known_error": "It was 4% from the measured density (root mean square) in 45 oxide glasses and dense films.", "g_per_cm3": 6.58}, "thermal_conductivity": {"method": "Calculated by the harmonic theory of Allen and Feldman, in r²SCAN+rVV10 without spin, by our plane-wave PAW DFT code. That relaxed the cell's atoms again at its volume, to 0.003 eV/Å, and found its force constants by perturbation theory, at 500 eV and Γ. They were interpolated to 4×4×4 wavevectors, with the long-ranged forces of the Born charges. A mode's diffusivity sums its couplings to the others by the heat flux, and we gave that sum's delta function a Gaussian's standard deviation of 0.9 meV, which is four spacings of the lower half of the modes. The modes have Bose–Einstein statistics, and the structure is frozen at every temperature. Anharmonicity, the long free paths of sound waves, any electrons' heat and a film's interfaces are left out.", "known_error": "It usually reads low, and it failed its check on films. For about 55 bulk oxide glasses at room temperature, it gave a median 0.8 of the measured value, and 0.65 to 1.1 for eight in ten. About a quarter of those were measured as diffusivities, which we multiplied by our own heat capacities. For 19 oxide and nitride films the median was 0.8 too, but that range was 0.5 to 1.6, and it predicted the changes between one laboratory's films no better than assuming none. In–Zn and In–Ga–Zn oxides read 0.45 to 0.75, and no oxide of Hf or Zr could be checked. Other temperatures are nearly unchecked, and the cold values can be much lower still, as Si₃N₄'s was at 100 K.", "at_300_k_w_per_m_k": 0.595, "along_x_y_and_z_at_300_k_w_per_m_k": [0.635, 0.569, 0.581], "by_temperature_w_per_m_k": {"100 K": 0.343, "150 K": 0.441, "200 K": 0.511, "250 K": 0.561, "300 K": 0.595, "400 K": 0.637, "500 K": 0.66, "600 K": 0.674}}, "dielectric_response": {"method": "Perturbation theory in r²SCAN+rVV10 by our DFT code, on a shifted 2×2×2 mesh, with the ions' part from the harmonic modes at Γ. One soft mode can dominate that part in a cell.", "known_error": "These weren't themselves checked against measurements. In 356 oxide cells both constants were a median 2% above those of a method in VASP, whose static constant erred by about 25% against measured oxides. That one was 1.6 to 1.8 times too high for five of nine films with much La or Zr, and only 0.4 to 0.6 of the four highest measured constants, those of Nb₂O₅, SrTa₂O₆, LaLuO₃ and a bismuth borate.", "electronic_dielectric_constant": 3.83, "static_dielectric_constant": 19.6, "mean_born_charges_e": {"Ba": 2.79, "Hf": 4.51, "O": -2.41, "Zr": 4.7}}, "run_times": ["r²SCAN+rVV10 relaxation, perturbation theory with a field and Allen–Feldman sums in our DFT code (100 atoms): 775 s on 16 vCPUs (AMD EPYC)."]}